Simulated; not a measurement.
{"formula": "SrZnB2O5", "space_group": "C2", "property": "elastic stiffness", "method": {"name": "r²SCAN, from the stresses under strains of about 1% with the atoms relaxed, at 0 K", "program": "dft", "known_error": "In our tests of r²SCAN on semiconductors and insulators without moments, the bulk modulus was typically 6% from the measured one (167 crystals), and the shear modulus 4%, mostly too high (57)."}, "notes": ["The constants are the independent ones, in Voigt's notation, with x along a and y in the plane of a and b.", "The first three moduli are a polycrystal's, as Hill's means of Reuss's and Voigt's bounds, and they give the sound speeds and the Debye temperature. The hydrostatic bulk modulus is a single crystal's, in the limit of zero pressure. The minimum conductivity is Cahill's estimate of what vibrations alone would carry in the same solid fully disordered, at high temperature, and isn't the crystal's.", "An elastically stable crystal can still have unstable vibrations.", "The remaining notes are on the crystal's structure and ground state.", "The gap in r²SCAN is typically 20 to 30% too narrow, by our tests."], "caution": "Some of these results are doubtful; see the notes after them.", "values": {"bulk_modulus_GPa": 68.5, "shear_modulus_GPa": 31.0, "young_modulus_GPa": 80.8, "poisson_ratio": 0.3, "elastically_stable": true, "elastic_constants_GPa": {"C11": 167, "C12": 36.0, "C13": 56.6, "C22": 160, "C23": 38.0, "C33": 74.1, "C44": 14.6, "C55": 40.8, "C66": 40.9, "C15": -25.6, "C25": 11.3, "C35": 9.2, "C46": 6.5}, "density_g_per_cm3": 3.97, "hydrostatic_bulk_modulus_GPa": 63.3, "bulk_modulus_bounds_GPa": [63.3, 73.7], "shear_modulus_bounds_GPa": [24.6, 37.3], "universal_anisotropy_index": 2.7, "bulk_over_shear_modulus": 2.21, "young_moduli_along_x_y_z_GPa": [96.1, 138, 44.1], "linear_compressibilities_along_x_y_z_per_TPa": [0.93, 3.55, 11.3], "longitudinal_sound_speed_km_per_s": 5.26, "transverse_sound_speed_km_per_s": 2.79, "mean_sound_speed_km_per_s": 3.12, "debye_temperature_K": 408, "minimum_lattice_thermal_conductivity_W_per_m_K": 1.2}, "structure": {"cell": {"a": 6.214, "b": 9.062, "c": 3.816, "beta": 98.05}, "sites": [["Sr", "2a", 0, 0, 0], ["Zn", "2b", 0, 0.4157, 0.5], ["B", "4c", 0.1789, 0.7046, 0.3702], ["O", "2b", 0, 0.7716, 0.5], ["O", "4c", 0.1991, 0.2922, 0.8123], ["O", "4c", 0.226, 0.5591, 0.4235]], "relaxed_in": "r²SCAN", "starting_structure": "a calculated one, made by putting other elements into a structure from the Materials Project or the Crystallography Open Database and relaxing it with the learned potential PET-OMat"}, "ground_state": {"method": "r²SCAN", "program": "dft", "energy_above_hull_meV_per_atom": 23, "magnetic_order": "none"}, "notes_on_the_results": {"notes": ["The crystal is so anisotropic that its polycrystal's shear modulus, and what follows from that, is only a rough guide."]}, "run_times": {"this_property": ["r²SCAN relaxation in a fixed cell for the elastic constants, 4 runs (9 atoms, 200 k-points, 5 steps): 7 to 11 s each on 16 vCPUs (AMD EPYC), summing to 36 s.", "r²SCAN relaxation in a fixed cell for the elastic constants, 5 runs (9 atoms, 200 k-points): from 21 s (2 steps) to 75 s (5 steps) on 4 vCPUs (Intel Xeon), summing to 3.8 min.", "Together these used 25 vCPU-minutes."]}}